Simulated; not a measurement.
{"formula": "CaWF6", "space_group": "R-3", "property": "refractive index and optical absorption", "method": {"name": "r²SCAN+U by independent particles, moved to HSE06's gap, without excitons, local fields, phonons or spin–orbit coupling", "program": "dft", "known_error": "We have no test on magnets, and in our tests on 54 other crystals with direct gaps over 1.2 eV, it missed the refractive index measured below the gap by 3% on average."}, "notes": ["Those differ slightly, which adds to the error of any difference between the runs, and can by itself fail a check.", "In a magnet one shift for all transitions is crude, and those within an ion's own shell, which colour many such crystals, are missing. If p, d or f levels of W form a band edge, spin–orbit coupling mixes them, which can brighten a weak or forbidden transition, though not one that parity forbids, and can shrink the spread between polarisations.", "Spin–orbit coupling, which is left out, may change the gap and this spectrum.", "The onsets share the error of HSE06's gap. In our one test on a magnet of a 4d or 5d metal HSE06's gap was about 2 eV wider than the measured one, and in 44 magnetic insulators of 3d metals it missed by 0.7 eV on average.", "Coordinates of k are in the reciprocal axes of the conventional cell.", "The remaining notes are on the crystal's structure and ground state.", "The gap in r²SCAN+U may be too narrow, but a U on Mo or W can also open a gap in a crystal that is really a metal.", "The magnetic orders were compared without spin–orbit coupling, which is strong on W, and can change which is lowest.", "r²SCAN+U can choose the wrong magnetic order, or give one to a crystal that really has none."], "caution": "Some of these results are doubtful; see the notes after them.", "values": {"refractive_index_at_long_wavelengths": 1.49, "electronic_permittivity": 2.23, "refractive_index_at_589_nm": 1.52, "refractive_index_at_589_nm_by_polarisation": {"across c": 1.51, "along c": 1.53}, "birefringence_at_long_wavelengths": 0.009, "birefringence_at_589_nm": 0.026, "abbe_number": null, "onset_of_direct_absorption_at_1_per_μm_eV": 2.21, "onset_above_band_gap_eV": 0.15, "onset_of_direct_absorption_at_10_per_μm_eV": 6.38, "direct_absorption_at_589_nm_per_μm": 0, "efficiency_of_an_ideal_solar_cell_0.5_μm_thick_by_direct_absorption_percent": 1.4}, "structure": {"cell": {"a": 5.508, "c": 15.131}, "sites": [["Ca", "3a", 0, 0, 0], ["W", "3b", 0, 0, 0.5], ["F", "18f", 0.0263, 0.4051, 0.2453]], "relaxed_in": "r²SCAN+U (U = 3 eV on W)", "starting_structure": "a calculated one from the Materials Project"}, "ground_state": {"method": "r²SCAN+U", "program": "dft", "energy_above_hull_meV_per_atom": 0, "magnetic_order": "ferromagnetic", "kind_of_order_is_decided_in_this_method": false}, "notes_on_the_results": {"notes": ["Every transition is moved down by 0.22 eV, which makes the least direct gap 2.17 eV, as in HSE06. The band gap in HSE06 is 2.06 eV, and without phonons nothing is absorbed between the two.", "The transition across r²SCAN+U's least direct gap, at a point near k = (0.14, 0.14, 0.82), is forbidden or nearly so: its Kane energy 2|p|²/m is under 0.01 eV. No transition at that point up to 3.0 eV higher has a mean Kane energy of 1 eV.", "Some polarisation reaches 1 per μm at 2.17 eV, but from 2.26 to 6.16 eV none does, and only at 6.19 eV do they all. By axis, it is first reached at 6.17 eV across c and 2.17 eV along c. In between, the strongest absorption falls back to 0.00 per μm, at 2.43 eV.", "Up to 9 eV, the mean ε₂, smoothed, has peaks of 1.4 at 6.6 eV, 1.2 at 7.5 eV and 1.9 at 8.6 eV.", "The mean index rises by 0.0023 from 656 to 486 nm, for an Abbe number of 227.2, which doesn't count, since the crystal absorbs at or near those wavelengths.", "Sunlight (AM1.5G) offers 13.3 mA/cm² above the band gap of 2.06 eV, of which a film 500 nm thick on a mirror, with no reflection at its front, absorbs 0.9 by direct transitions. With only the radiative loss of a perfect absorber with that gap, a film's efficiency would be 1.4%.", "A weaker band lies below the main absorption, and the onset at 1 per μm may be either's.", "The remaining notes are on the crystal's structure and ground state.", "The magnetic order is undecided, since the lowest states are too close to rank with confidence.", "The gap depends on the order: in r²SCAN+U and on the same k-points, another state, with opposed spins and no net moment, has a gap that is 0.13 eV wider."]}, "run_times": {"this_property": ["HSE06 single point with band energies (8 atoms, 4×4×4 k-mesh, bands at 1 k-point, spin-polarised): 22 s on 16 vCPUs (AMD EPYC).", "PBEsol+U single point, 2 runs (8 atoms, 25 k-points, spin-polarised): 5 to 6 s each on 4 vCPUs (AMD EPYC).", "PBEsol+U search for the lowest filling of the orbitals (8 atoms, 25 k-points, spin-polarised, light settings): 10 s on 4 vCPUs (AMD EPYC).", "HSE06 single point with band energies (8 atoms, 4×4×4 k-mesh, bands at 1 k-point, spin-polarised): 33 s on 16 vCPUs (AMD EPYC).", "r²SCAN+U single point with independent-particle optics, 2 runs (8 atoms, 392 k-points, spin-polarised): 43 s (1 k-point for the optics, 23 empty bands) and 9.7 min (38 empty bands) on 4 vCPUs (AMD EPYC).", "Together these used 58 vCPU-minutes."]}}